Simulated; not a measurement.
{"formula": "Sc6FeGa2", "space_group": "P-62m", "property": "magnetic ground state among collinear orders", "method": {"name": "r²SCAN", "program": "dft", "known_error": "On metals of V to Ni other than oxides and halides in our tests, it told rightly whether a magnet has a net moment or is an antiferromagnet in 82 of 96, made strong magnets' net moments 14% too large on average, and gave moments to 13 of 22 that have no magnetic order. Its competing phases and elements may have used any of our builds. Put on one zero, their energies agreed within 0.13 meV per atom in nine of ten, but about one magnetic run in fifty ended in another state."}, "notes": ["The moments are spins alone, and a site's is that within a sphere whose radius is about 0.4 of its atom's shortest bond.", "A label such as Sc1 counts that element's sites, in the structure's order.", "The polarisation is averaged over about 0.1 eV.", "Moments that are too large can reverse the polarisation's sign, as they do in iron.", "r²SCAN puts the magnetic metals Cr, Fe and Co too low in energy beside many of their compounds, so one that has been made can seem unstable, most of all where that element is among its competing phases.", "In our tests r²SCAN made most magnetic metals' net moments too large, a few by over half. A weak moment can be several times too large, and even a large one may not be real."], "caution": "Some of these results are doubtful; see the notes after them.", "structure": {"cell": {"a": 7.707, "c": 3.607}, "sites": [["Sc", "3f", 0.4027, 0, 0], ["Sc", "3g", 0.7542, 0, 0.5], ["Fe", "1a", 0, 0, 0], ["Ga", "2d", "1/3", "2/3", 0.5]], "relaxed_in": "r²SCAN", "starting_structure": "a calculated one from the Alexandria database"}, "values": {"magnetic_order": "ferrimagnetic", "kind_of_order_is_decided_in_this_method": true, "net_moment_μB_per_formula_unit": 0.84, "magnetisation_T": 0.053, "site_moments_μB": {"Sc1": 0.27, "Sc2": 0.25, "Fe": -2.18, "Ga": -0.06}, "spin_polarisation_at_fermi_level_percent": 40, "list_of_orders": [{"order": "parallel spins on Fe", "energy_meV_per_magnetic_atom": 0}, {"order": "spins opposed in none of the Fe–Fe pairs at 3.61 Å and 1/3 at 7.71 Å", "energy_meV_per_magnetic_atom": 34}, {"order": "spins opposed in none of the Fe–Fe pairs at 3.61 Å and 2/3 at 7.71 Å", "energy_meV_per_magnetic_atom": 74}, {"order": "spins opposed in half of the Fe–Fe pairs at 3.61 Å and none at 7.71 Å", "energy_meV_per_magnetic_atom": 116}, {"order": "spins opposed in all of the Fe–Fe pairs at 3.61 Å and none at 7.71 Å", "energy_meV_per_magnetic_atom": 214}]}, "ground_state": {"method": "r²SCAN", "program": "dft", "energy_above_hull_meV_per_atom": 40}, "notes_on_the_results": {"notes": ["By their coarse meshes of k-points, the list's energies can be several meV off.", "The largest moments, on Fe, are outweighed by an opposed spin that is spread over the other atoms and between them.", "This is the lowest state found from 12 collinear starts. The list's distances and energies, per Fe, are from rougher runs with fewer k-points, on the structure relaxed from parallel spins. With the two compared states relaxed and with the full k-points, the best other state of short period whose large spins aren't parallel (spins opposed in none of the pairs at 3.61 Å and 2/3 at 7.71 Å) lies 82 meV per Fe higher. An order that turns over less often, as with two layers up and two down, or unevenly, as with one spin in four, lies closer to parallel spins, at +42 meV per Fe with the full k-points, but isn't counted as the best other state. The list leaves out further states, from +159 up."]}}